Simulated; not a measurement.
{"formula": "ZnGa2Te4", "space_group": "I-4", "property": "effective masses", "method": {"name": "r²SCAN+rVV10 without spin–orbit coupling or phonons, as the bare bands' conductivity masses, averaged over each edge's carriers at 300 K", "program": "The DFT code and BoltzTraP2 26.3.1", "known_error": "In our tests against HSE06 with spin–orbit coupling, r²SCAN's mean masses were 8% off for the electrons of 12 semiconductors and 13% off for the holes of nine, which were mostly too light."}, "notes": ["A carrier's mass is the harmonic mean over directions.", "The distance to the next band is the least at one k-point, among the states within 0.1 eV of the edge.", "Spin–orbit coupling on its heavy atoms can change the masses markedly.", "Spin–orbit coupling splits a degenerate valence top, and can make the holes' density-of-states mass lighter.", "Coordinates of k are in the reciprocal axes of the conventional cell.", "The remaining notes are on the crystal's structure and ground state.", "The gap in r²SCAN+rVV10 is typically 20 to 30% too narrow, by our tests.", "With spin–orbit coupling a gap in r²SCAN+rVV10 is usually too narrow, so it needn't be nearer the real one than the gap without."], "caution": "The crystal's structure or ground state is in some doubt; see the notes after the results.", "structure": {"cell": {"a": 5.968, "c": 11.82}, "sites": [["Zn", "2a", 0, 0, 0], ["Ga", "2b", 0, 0, 0.5], ["Ga", "2c", 0, 0.5, 0.25], ["Te", "8g", 0.2326, 0.2647, 0.6335]], "relaxed_in": "r²SCAN+rVV10", "starting_structure": "a calculated one from the Materials Project"}, "values": {"electron_mass_mₑ": 0.4, "electron_masses_by_direction_mₑ": {"in the ab plane": 0.45, "along c": 0.33}, "electron_density_of_states_mass_mₑ": 0.4, "effective_density_of_conduction_states_at_300_K_per_cm3": 6.3e+18, "conduction_bottom_at": "zone-boundary point k = (0, 0, 1)", "distance_to_the_next_conduction_band_eV": 0.06, "hole_mass_mₑ": 0.5, "hole_masses_by_direction_mₑ": {"in the ab plane": 0.48, "along c": 0.54}, "hole_density_of_states_mass_mₑ": 1.3, "effective_density_of_valence_states_at_300_K_per_cm3": 3.7e+19, "valence_top_at": "Γ", "distance_to_the_next_valence_band_eV": 0.0}, "ground_state": {"method": "r²SCAN+rVV10", "program": "dft", "energy_above_hull_meV_per_atom": 0, "magnetic_order": "none"}, "notes_on_the_results": {"notes": ["Two bands meet at the valence top.", "The remaining notes are on the crystal's structure and ground state.", "Only estimates put some other structures of this formula higher, so one may still be lower. They rest partly on a stored DFT result in the DFT code's r²SCAN, shifted by a fit to the scale of the DFT code's r²SCAN+rVV10, and partly on a structure that a learned potential relaxed, and DFT didn't."]}, "run_times": {"this_property": ["r²SCAN+rVV10 single point with band energies (7 atoms, 4×4×4 k-mesh, bands at 39 k-points): 17 s on 4 vCPUs (AMD EPYC).", "r²SCAN+rVV10 single point with band energies, 5 runs (7 atoms, 4×4×4 k-mesh): from 19 s (bands at 241 k-points) to 36 s (bands at 270 k-points) on 16 vCPUs (AMD EPYC), summing to 2.1 min.", "BoltzTraP2, band interpolation and Boltzmann transport (7 atoms, 5 bands, 774 irreducible k-points): 17 s on 4 vCPUs (AMD EPYC).", "Together these used 36 vCPU-minutes."]}}